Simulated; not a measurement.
{"formula": "Sr2Ag2BiAs", "space_group": "P-6m2", "property": "band gap", "method": {"name": "HSE06, without phonons or spin–orbit coupling, but for the values that name the coupling", "program": "dft", "known_error": "In our tests HSE06 closed several narrow gaps, of up to 0.3 eV, and an optical one of 0.75 eV. A zero can also be false where the real crystal has a lower symmetry."}, "caution": "The crystal's structure or ground state is in some doubt; see the notes after the results.", "structure": {"cell": {"a": 4.716, "c": 8.439}, "sites": [["Sr", "2g", 0, 0, 0.238], ["Ag", "1c", "1/3", "2/3", 0], ["Ag", "1f", "2/3", "1/3", 0.5], ["Bi", "1d", "1/3", "2/3", 0.5], ["As", "1e", "2/3", "1/3", 0]], "relaxed_in": "r²SCAN+rVV10", "starting_structure": "a calculated one from the Open Quantum Materials Database"}, "values": {"band_gap_eV": 0.0, "band_gap_with_spin_orbit_eV": 0.0}, "ground_state": {"method": "r²SCAN+rVV10", "program": "dft", "energy_above_hull_meV_per_atom": 36, "band_gap_eV": 0.0, "band_gap_with_spin_orbit_eV": 0.0, "magnetic_order": "none"}, "notes_on_the_results": {"notes": ["The bands touch, cross or nearly do, so any gap is under 0.05 eV.", "The band edges aren't followed once the gap has closed, so how far the bands overlap or have crossed is unknown.", "When HSE06 is made self-consistent with spin–orbit coupling, any gap is still under 0.05 eV.", "The remaining notes are on the crystal's structure and ground state.", "The ground state's bands, in r²SCAN+rVV10, touch or overlap only slightly, and that functional can close a real gap."]}, "run_times": {"this_property": ["HSE06 single point with band energies (6 atoms, 144 k-points, bands at 3 k-points): 25 s on 16 vCPUs (AMD EPYC).", "HSE06+SOC single point with band energies (6 atoms, 144 k-points, bands at 2 k-points): 3.7 min on 16 vCPUs (AMD EPYC).", "Together these used 66 vCPU-minutes."]}}